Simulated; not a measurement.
{"material": "amorphous SiO₂/largely crystalline HfO₂ with an oxide layer of 50% Ca and 50% Sn", "family": "dipole layers between amorphous silica and largely crystalline hafnia", "design": {"dopant": "Sn", "codopant": "Ca", "share": 50}, "added_cations_1e14_per_cm2": {"Ca": 3.63, "Sn": 3.63}, "method": "Learned potentials made this structure. NEP89 quenched the two films, and PET-MAD relaxed them, and then, with every mass set to 25 u, melted the middle of the stack at 5000 K, held it at 3200 K for 4.5 ps, cooled it to 1400 K in 9 ps and then to 100 K, and relaxed it. r²SCAN at 500 eV (PAW, Γ point, dipole correction) then relaxed it for up to 12 steps, towards 0.12 eV/Å. Atoms tagged 0 stayed where the potentials put them, and those tagged 2 moved as one body. The undoped stacks' and crystalline oxides' values were calculated beforehand in the DFT code, with the same PAW files. A threshold shift is the vacuum step of a blank, which is the same stack with a layer of HfO₂, less this stack's.", "check_against_measurements": "This method missed its check: for six elements, differences between mean shifts were 0.32 V off, where 0.25 was allowed and predicting no change gives 0.44. That supports a large change's direction, and not its size. The other quantities are unchecked. No measured shift was compared for Ca. No measured shift was compared for Sn.", "limits": "There is no silicon channel, gate metal or fixed charge, and the layer was put at the interface by hand. The potentials have no explicit long-range electrostatics. PET-MAD's energies favour large dipoles more than r²SCAN's do, so it probably exaggerates differences between layers. The slab's free faces can set its gap. The melt's height is fixed by an assumed volume for each oxide, which the added thickness mostly repeats.", "note": "This is one small glass. Its step scatters from glass to glass by 0.6 to 1.2 V, depending on the layer, so only the mean of many is a prediction. A state's shares are as the DFT code divides it among the atoms, and another division would give other shares.", "zero_of_the_shifts": "The blank only adds HfO₂ to HfO₂, which should shift nothing, yet its vacuum step lies 0.26 ± 0.05 V from that of the stack with no layer, for an unknown cause. So the zero of these shifts is unsure by about that much, and those from the blank were mostly more negative than the measured ones.", "threshold_shift_of_all_cells_V": {"mean": -0.522, "standard_error": 0.074, "cells": 123, "mean_from_the_stack_with_no_layer": -0.273}, "r2SCAN": {"vacuum_step_hafnia_less_silica_eV": 0.768, "slab_gap_eV": 2.717, "highest_filled_state_shares": {"O": 0.95, "Si": 0.0, "Hf": 0.05, "Ca": 0.0, "Sn": 0.0}, "lowest_empty_state_shares": {"O": 0.61, "Si": 0.06, "Hf": 0.02, "Ca": 0.02, "Sn": 0.29}, "threshold_shift_V": -2.12, "largest_force_left_eV_per_angstrom": 0.304, "dopants": {"Ca": {"effective_coordination_number": 4.38, "oxygen_bond_angstrom": 2.337, "share_of_its_oxygens_on_Si": 0.69, "share_of_its_oxygens_on_Hf": 0.44}, "Sn": {"effective_coordination_number": 4.74, "oxygen_bond_angstrom": 2.016, "share_of_its_oxygens_on_Si": 0.31, "share_of_its_oxygens_on_Hf": 0.62}}, "Si_O_Si_bridges": 42, "oxygens_on_one_Si": 12, "O_O_bonds": 0}, "structure_from_the_learned_potentials": {"cell_angstrom": [10.5, 10.5, 29.0], "elements": "O O O O Si O O Si O Si O Si O O O O O Si Si O O Si Si Si O Si O O O Si O O O Si Si O O O Si O Si O O Si O Si O O Si O O O O O Si O O O O O O Si O Si Si O O O Si O O Si O O Hf O O O O O Hf O Hf Hf O O O Hf Hf O Hf Hf O O Hf Hf O O O O O O O O O Hf O O Hf Hf O O O O O O O Hf O O O Hf Hf Hf O Hf Hf O O O Hf O O O Hf O O O Hf O Hf O Hf O O O O Ca O Ca O O O O Ca Sn O Ca Sn O Sn O O Sn", "tags": "11101010110011101010101001111111010100000111000000000001100111001111000111221212221211212222211111112212122121221211212111211122221221122111212211111111111111111111", "positions_angstrom": [[3.152, 5.39, 11.929], [7.723, 8.047, 10.103], [2.364, 1.277, 14.3], [5.884, 2.443, 5.755], [2.488, 1.489, 12.732], [0.564, 1.267, 5.67], [9.952, 7.024, 11.67], [8.22, 1.629, 8.555], [8.93, 5.89, 9.453], [4.039, 5.145, 10.69], [4.979, 0.571, 7.521], [3.121, 4.092, 7.938], [8.296, 2.109, 10.149], [3.043, 8.262, 9.876], [7.329, 5.762, 12.181], [8.508, 2.124, 5.516], [9.601, 0.216, 11.544], [9.2, 8.319, 6.132], [1.543, 8.141, 9.264], [8.0, 7.351, 5.526], [5.59, 1.073, 10.045], [5.835, 0.018, 8.774], [0.594, 0.112, 10.911], [1.862, 1.843, 9.032], [3.276, 1.653, 5.886], [4.464, 7.711, 9.335], [8.588, 8.766, 13.57], [3.236, 4.912, 9.298], [0.136, 4.55, 10.965], [2.316, 2.155, 15.688], [9.552, 2.8, 12.397], [0.964, 6.668, 9.57], [7.012, 6.582, 7.804], [10.3, 6.037, 10.465], [3.934, 6.487, 6.425], [5.207, 4.928, 13.777], [9.583, 1.3, 7.752], [5.411, 6.386, 5.731], [4.66, 1.943, 6.705], [0.157, 7.94, 5.483], [6.974, 6.236, 6.202], [0.678, 9.294, 9.999], [3.188, 1.963, 9.893], [0.392, 3.785, 12.414], [1.915, 0.639, 7.941], [9.534, 1.0, 6.149], [1.792, 3.168, 8.07], [2.84, 7.321, 5.566], [8.152, 7.243, 8.764], [7.395, 0.229, 8.367], [2.162, 9.77, 5.68], [4.149, 7.168, 7.867], [7.429, 4.682, 5.884], [3.195, 5.057, 6.65], [1.643, 8.293, 6.063], [1.789, 0.204, 11.988], [5.036, 6.453, 10.249], [9.048, 9.944, 5.881], [7.467, 2.858, 7.797], [0.775, 2.645, 16.014], [5.06, 3.699, 10.727], [8.743, 1.579, 11.727], [4.41, 3.12, 7.794], [1.981, 0.748, 6.295], [4.531, 2.094, 10.759], [0.645, 1.48, 10.006], [5.438, 9.014, 9.174], [4.06, 1.655, 12.246], [7.337, 3.072, 6.189], [9.196, 7.953, 7.735], [1.437, 8.235, 7.66], [6.55, 5.777, 13.695], [3.795, 0.598, 19.492], [0.406, 8.596, 19.843], [2.166, 0.478, 23.089], [0.413, 6.877, 23.513], [5.883, 10.197, 14.801], [2.169, 9.725, 21.505], [9.213, 0.066, 15.308], [5.667, 9.732, 21.501], [9.165, 0.479, 23.087], [5.666, 7.205, 21.702], [9.253, 10.072, 19.293], [5.666, 0.482, 23.085], [9.188, 3.59, 17.733], [9.493, 8.87, 17.693], [5.666, 1.955, 21.695], [7.39, 2.069, 18.09], [7.417, 8.319, 21.985], [7.417, 4.436, 23.458], [5.666, 5.731, 23.09], [0.418, 3.064, 21.987], [3.917, 4.436, 23.462], [0.271, 3.346, 19.836], [0.46, 7.314, 18.035], [0.304, 2.291, 17.989], [2.107, 6.065, 17.717], [4.01, 3.338, 19.907], [0.523, 4.683, 13.711], [0.655, 0.629, 19.227], [0.416, 4.434, 23.458], [9.167, 7.2, 21.692], [5.668, 0.948, 17.853], [7.419, 6.879, 23.512], [7.44, 8.602, 19.67], [7.417, 3.069, 21.984], [2.166, 7.197, 21.699], [4.026, 7.341, 15.873], [3.915, 8.317, 21.989], [9.146, 4.777, 19.404], [7.416, 9.687, 23.46], [0.415, 9.684, 23.456], [7.434, 3.31, 19.783], [2.166, 1.948, 21.697], [2.181, 3.259, 18.175], [3.954, 8.549, 19.809], [3.914, 6.877, 23.517], [5.643, 4.768, 19.405], [9.167, 1.95, 21.697], [3.896, 5.861, 19.506], [7.416, 0.567, 19.571], [2.146, 4.787, 19.405], [3.916, 3.068, 21.987], [5.661, 8.386, 15.48], [2.158, 8.612, 17.859], [2.186, 9.83, 19.42], [2.166, 5.728, 23.09], [5.666, 4.483, 21.503], [3.916, 1.628, 23.513], [3.918, 9.686, 23.462], [3.97, 2.14, 18.19], [7.415, 1.629, 23.51], [9.164, 9.728, 21.502], [7.57, 5.24, 14.821], [5.638, 9.986, 19.294], [9.167, 4.477, 21.501], [0.416, 1.626, 23.516], [0.086, 7.202, 15.888], [3.83, 7.283, 17.937], [5.613, 3.443, 17.863], [9.166, 5.73, 23.084], [7.38, 5.846, 19.724], [0.417, 8.314, 21.984], [2.168, 4.476, 21.506], [7.471, 1.319, 12.675], [7.269, 2.23, 15.911], [9.099, 6.231, 17.868], [5.731, 3.869, 15.654], [6.226, 7.397, 13.758], [2.959, 5.247, 14.134], [5.718, 6.139, 17.772], [3.425, 3.346, 15.584], [5.481, 8.727, 17.675], [1.706, 2.831, 12.271], [9.671, 4.856, 15.595], [7.369, 7.25, 18.172], [2.728, 1.133, 16.91], [7.322, 4.379, 10.424], [8.127, 7.634, 12.085], [9.14, 1.059, 17.883], [7.514, 0.765, 14.626], [0.407, 5.891, 19.579], [7.492, 7.92, 16.225], [9.279, 8.617, 15.537]]}, "structure_after_r2SCAN": {"cell_angstrom": [10.5, 10.5, 29.0], "elements": "O O O O Si O O Si O Si O Si O O O O O Si Si O O Si Si Si O Si O O O Si O O O Si Si O O O Si O Si O O Si O Si O O Si O O O O O Si O O O O O O Si O Si Si O O O Si O O Si O O Hf O O O O O Hf O Hf Hf O O O Hf Hf O Hf Hf O O Hf Hf O O O O O O O O O Hf O O Hf Hf O O O O O O O Hf O O O Hf Hf Hf O Hf Hf O O O Hf O O O Hf O O O Hf O Hf O Hf O O O O Ca O Ca O O O O Ca Sn O Ca Sn O Sn O O Sn", "tags": "11101010110011101010101001111111010100000111000000000001100111001111000111221212221211212222211111112212122121221211212111211122221221122111212211111111111111111111", "positions_angstrom": [[2.966, 5.472, 11.856], [7.667, 8.043, 10.056], [2.418, 0.778, 14.14], [5.884, 2.443, 5.755], [2.519, 1.287, 12.632], [0.564, 1.267, 5.67], [9.797, 6.825, 11.704], [8.22, 1.629, 8.555], [8.923, 5.863, 9.391], [3.962, 5.165, 10.71], [4.979, 0.571, 7.521], [3.121, 4.092, 7.938], [8.332, 2.198, 10.082], [2.98, 8.281, 9.862], [7.232, 5.498, 11.837], [8.508, 2.124, 5.516], [9.581, 0.269, 11.47], [9.2, 8.319, 6.132], [1.477, 8.128, 9.262], [8.0, 7.351, 5.526], [5.617, 1.126, 9.999], [5.835, 0.018, 8.774], [0.54, 0.096, 10.814], [1.862, 1.843, 9.032], [3.276, 1.653, 5.886], [4.407, 7.729, 9.344], [8.486, 8.831, 13.259], [3.227, 4.93, 9.276], [0.258, 4.465, 10.864], [2.284, 1.668, 15.498], [9.632, 2.8, 12.373], [0.898, 6.674, 9.596], [7.012, 6.582, 7.804], [10.262, 5.941, 10.463], [3.934, 6.487, 6.425], [5.05, 4.81, 13.516], [9.583, 1.3, 7.752], [5.411, 6.386, 5.731], [4.66, 1.943, 6.705], [0.157, 7.94, 5.483], [6.974, 6.236, 6.202], [0.545, 9.28, 9.901], [3.192, 1.938, 9.875], [0.506, 3.728, 12.338], [1.915, 0.639, 7.941], [9.534, 1.0, 6.149], [1.792, 3.168, 8.07], [2.84, 7.321, 5.566], [8.152, 7.243, 8.764], [7.395, 0.229, 8.367], [2.162, 9.77, 5.68], [4.149, 7.168, 7.867], [7.429, 4.682, 5.884], [3.195, 5.057, 6.65], [1.643, 8.293, 6.063], [1.831, 0.076, 11.771], [4.963, 6.476, 10.262], [9.048, 9.944, 5.881], [7.467, 2.858, 7.797], [0.852, 2.412, 15.579], [4.966, 3.711, 10.729], [8.772, 1.666, 11.641], [4.41, 3.12, 7.794], [1.981, 0.748, 6.295], [4.528, 2.091, 10.746], [0.618, 1.497, 9.961], [5.388, 9.032, 9.182], [4.094, 1.541, 12.202], [7.337, 3.072, 6.189], [9.196, 7.953, 7.735], [1.437, 8.235, 7.66], [6.47, 5.512, 13.351], [3.913, 0.55, 19.035], [0.512, 8.483, 19.29], [2.262, 0.386, 22.547], [0.509, 6.785, 22.971], [5.926, 10.065, 14.3], [2.265, 9.633, 20.963], [9.446, -0.02, 14.895], [5.763, 9.64, 20.959], [9.261, 0.388, 22.545], [5.762, 7.113, 21.16], [9.309, 9.95, 18.839], [5.762, 0.39, 22.544], [9.295, 3.393, 17.255], [9.481, 8.655, 17.256], [5.762, 1.863, 21.154], [7.51, 1.962, 17.605], [7.513, 8.227, 21.443], [7.513, 4.345, 22.916], [5.762, 5.64, 22.548], [0.514, 2.973, 21.445], [4.013, 4.344, 22.92], [0.372, 3.245, 19.332], [0.606, 7.215, 17.54], [0.424, 2.082, 17.608], [2.242, 5.957, 17.152], [4.143, 3.291, 19.342], [0.646, 4.684, 13.582], [0.635, 0.526, 18.968], [0.512, 4.343, 22.916], [9.263, 7.108, 21.15], [5.736, 0.915, 17.351], [7.515, 6.787, 22.97], [7.477, 8.512, 19.129], [7.513, 2.977, 21.442], [2.262, 7.106, 21.157], [4.074, 7.214, 15.342], [4.011, 8.225, 21.447], [9.272, 4.634, 18.88], [7.513, 9.595, 22.918], [0.511, 9.592, 22.914], [7.528, 3.241, 19.258], [2.262, 1.856, 21.155], [2.248, 3.192, 17.679], [4.033, 8.488, 19.259], [4.01, 6.786, 22.975], [5.782, 4.726, 18.868], [9.263, 1.859, 21.156], [3.999, 5.791, 18.989], [7.48, 0.48, 19.074], [2.263, 4.71, 18.888], [4.012, 2.976, 21.445], [5.706, 8.302, 15.107], [2.239, 8.512, 17.342], [2.273, 9.846, 18.832], [2.262, 5.636, 22.548], [5.762, 4.391, 20.961], [4.012, 1.536, 22.971], [4.014, 9.594, 22.92], [4.068, 2.112, 17.689], [7.511, 1.537, 22.969], [9.26, 9.636, 20.96], [7.502, 4.938, 14.428], [5.689, 9.934, 18.785], [9.263, 4.386, 20.959], [0.512, 1.534, 22.974], [0.285, 7.187, 15.374], [3.927, 7.23, 17.486], [5.749, 3.437, 17.299], [9.262, 5.639, 22.542], [7.562, 5.765, 19.19], [0.513, 8.222, 21.442], [2.264, 4.385, 20.964], [7.445, 1.392, 12.479], [7.454, 1.998, 15.474], [9.252, 6.015, 17.247], [5.738, 3.332, 15.046], [6.294, 7.182, 13.339], [2.858, 5.602, 14.1], [5.849, 6.237, 17.354], [3.667, 2.545, 15.571], [5.406, 8.79, 17.075], [1.754, 2.67, 12.288], [9.59, 4.61, 15.267], [7.627, 7.147, 17.666], [2.351, 0.786, 16.907], [7.138, 4.369, 9.986], [7.946, 7.467, 11.987], [9.246, 0.886, 17.414], [7.659, 0.479, 14.254], [0.517, 5.788, 19.037], [7.582, 7.824, 15.729], [9.42, 8.536, 15.122]]}, "run_times": ["melt and quench of 2 cells with the learned potential PET-MAD, 64 runs (164 atoms): 2,916 to 5,098 s each on 4 vCPUs (AMD EPYC, Intel Xeon).", "r²SCAN relaxation, 128 runs (164 atoms): 119 to 1,020 s each on 16 vCPUs (AMD EPYC, Intel Xeon).", "HSE06 single point, 2 runs (164 atoms): 821 to 843 s each on 16 vCPUs (Intel Xeon)."]}